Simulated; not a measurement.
{"property": "core-level binding energies and their shifts (XPS)", "surface": "bare amorphous InGaZnO₄", "species": "InEt3 (triethylindium), adsorbed whole. Its In is bonded to 1 O of the surface; 1 of its C is bonded to 1 Zn of the surface.", "structure_from": "r²SCAN+rVV10 in our DFT code relaxed it, after a search with a learned potential. It's the lowest structure found in which the adsorbate stays whole, but the search also met a lower product of a reaction. In that functional it lies at -2.09 eV from the clean slab and the free adsorbate.", "series": ["Core levels after adsorption of compounds of In on bare amorphous InGaZnO₄, changing the ligands", "Core levels after adsorption of the compounds MEt3 on bare amorphous InGaZnO₄, changing the central atom M"], "slab": "The slab was cut from a glass that the learned potential PET-MAD-S 1.6 quenched from the melt, and that r²SCAN+rVV10 relaxed to zero stress. Its lower part is held, and carries three split water molecules. That potential placed the water, and annealed the slab, and r²SCAN+rVV10 then chose among several forms. Here its cell has 51 O, 12 Zn, 13 In, 12 Ga, 21 H and 6 C in all, on 1.16 nm², which makes 0.86 of the added species per nm². This is one patch of 1.2 nm² of one glass, whose sites differ from each other and from other patches'.", "definition": "A binding energy is the energy that takes one electron out of that atom's core shell, with the other electrons relaxed and the nuclei held, as in the main line of an X-ray photoelectron spectrum (XPS). It counts from the clean face's vacuum level, with the substrate's own lines held where they are on the clean face, as spectra are aligned in practice. A measured spectrum counts from the sample's Fermi level, and so lies several eV lower, so it's the distances between the lines here, the substrate's included, that compare with one. A shift is this line less the other, so that a positive one is a higher binding energy. Its initial-state part is the change in the depth of the shell's Kohn–Sham level without a hole, and its final-state part is the rest, which is negative where the hole is better screened. Satellites, multiplets and vibrations are left out.", "method": "Plane-wave PAW DFT in VASP 6.6.1, in r²SCAN, HSE06 and PBEsol, all on that one structure, with a cutoff of 450 eV, real-space projectors, Gaussian smearing of 0.05 eV, the Γ point, and the Coulomb kernel cut off across the vacuum. The PAW files are O, Zn, In_d, Ga_d, H and C. Each energy is the difference of two self-consistent total energies, with and without the hole (ΔSCF). The hole is spherical and has no spin, and the rest of the core is frozen. The runs have no spin. The electron leaves the slab. Our own classical correction turns the thin slab, with a hole in every cell, into a thick solid with one hole. It treats the hole as a charge in a layered dielectric (after Komsa and Pasquarello, Phys. Rev. Lett. 110, 095505, 2013), whose permittivity is the slab's own answer to a field in r²SCAN. With a hole the bands' fillings are held, with few or no empty bands, so VASP's warnings of too few bands and of their order are expected. The energy is minimised until a step gains under 3 meV, or for at most 16 steps (twice, if those still gain over 30), in PBEsol from the ground state's orbitals, and then in each other functional from the last one's. That aims at the state which grows out of the ground state, though where the hole pulls an empty level down, electrons can drift into it. Charges are Bader's, from critic2, and count the hole's own. They're only a rough guide to a shift, since a hole makes its atom's basin swell, and the border between two atoms of one element moves easily. So a species' gain of Bader electrons overstates what the hole draws from the slab, most of all where its atom is bonded to the surface. A bond here is a distance within about 0.4 Å of the sum of two covalent radii.", "scale": "The calculation gives only differences, so each functional is made to match one measured line of each element, which no shift depends on: In 3d5/2 at 443.9 eV from the Fermi level in indium (as given by the X-Ray Data Booklet), with HSE06 made to match r²SCAN on InMe3 gas instead; C 1s at 290.84 eV in CH4 gas (as given by Wang and Chong, 2025); Zn 2p3/2 at 1021.8 eV from the Fermi level in zinc (as given by the X-Ray Data Booklet), with HSE06 made to match r²SCAN on ZnMe2 gas instead; O 1s at 539.9 eV in H2O gas (as given by Ozaki et al., 2016); Ga 2p3/2 at 1116.4 eV from the Fermi level in gallium (as given by the X-Ray Data Booklet), with HSE06 made to match r²SCAN on GaMe3 gas instead. ", "known_errors": "Our lab check was on OH, water and small molecules on oxides, half of them on TiO₂. r²SCAN missed 14 measured shifts between two lines of one element in one sample by 0.30 eV on average, or 11% of their mean size (HSE06 by 0.31 eV and PBEsol by 0.29 eV), and by 1.1 at most, and had the right sign in 14 of the 14 of 0.2 eV or more. It missed 4 distances between lines of unlike elements by 0.34 eV on average, or 0.16% (HSE06 by 0.26 eV and PBEsol by 0.53 eV), and by 0.5 at most. That met our own marks. It had no case like this one, with such a species on this sort of substrate, so these values' errors may be larger. The scale of In, Zn and Ga is set in a metallic crystal, and carries over to other materials less well. On such scales r²SCAN's binding energies of gases were off from measurements by -0.1 to +0.1 eV for Sn, -1.2 to -0.3 eV for Ti, -1.1 to -0.3 eV for Cr, +0.3 to +0.4 eV for Fe and +0.2 to +0.9 eV for Co (at most 0.3%), and no other element was tested. A distance between such a line and another element's has that error too, and shifts between like compounds should be surer. On the molecules by which we chose the PAW files, r²SCAN's shifts differed on average from those of all-electron PySCF, whose whole core relaxes, by 0.04 eV for In (2%; 3 molecules; 0.08 eV in the final-state part alone), 0.05 eV for C (1%; 10 molecules; 0.03 eV in the final-state part alone), 0.14 eV for Zn (6%; 3 molecules; 0.29 eV in the final-state part alone), 0.03 eV for O (2%; 8 molecules; 0.05 eV in the final-state part alone) and 0.04 eV for Ga (2%; 4 molecules; 0.29 eV in the final-state part alone). In tests on a few insulators and semiconductors, a line moved by 0.03 eV on average and 0.16 at most with the holes twice as far apart, at the same coverage (21 holes, in PBEsol); by 0.03 eV on average and 0.10 at most with a thicker slab (9 holes, in PBEsol); by 0.01 eV on average and 0.08 at most with a finer k-mesh (15 holes, in PBEsol); by 0.03 eV on average and 0.13 at most with a cutoff of 600 eV and exact projectors (9 holes, in r²SCAN). Between our thin slabs of one compound, the distance of the substrate's own lines from each other varies by up to about 0.4 eV (0.7 in SrTiO₃). No shift of a surface species from a free molecule was checked against measurements, and such a one also has the error of the face's vacuum level. The lines are for this coverage, and include the field of the species in the other cells. In three PBEsol tests outside metals, a quarter of the coverage moved a line by 0.14 to 0.37 eV, or 14 to 27% of the species' change to the vacuum level. A line also depends on its structure: bonds 0.02 Å shorter moved one molecule's Hf 4f by 0.22 eV.", "substrate": {"about": "Its own lines are of a hole on one atom near the clean slab's middle, which is only 5 Å under its outermost atoms, moved by their initial-state shifts to the mean of that element's atoms there.", "binding_energy_eV": {"In 3d5/2": {"r²SCAN": 450.38, "HSE06": 450.5, "PBEsol": 450.19}, "Ga 2p3/2": {"r²SCAN": 1123.01, "HSE06": 1123.15, "PBEsol": 1122.76}, "Zn 2p3/2": {"r²SCAN": 1027.16, "HSE06": 1027.3, "PBEsol": 1027.0}, "O 1s": {"r²SCAN": 536.04, "HSE06": 536.05, "PBEsol": 536.09}}, "standard_deviation_of_those_atoms'_levels_in_r²SCAN_eV": {"In": 0.25, "Ga": 0.2, "Zn": 0.23, "O": 0.27}, "electronic_permittivity_in_the_slab's_middle_in_r²SCAN": 4.2, "change_of_the_vacuum_level_from_the_clean_face's_in_r²SCAN_eV": -0.63}, "lines": [{"line": "In 3d5/2", "atom": "In1", "which_is": "In in InEt3, bonded to 3 C, and to O of the surface", "atoms_like_it_with_itself": 1, "bond_lengths_ang": {"C": [2.18, 2.19, 2.31], "surface O": [2.25]}, "height_over_the_clean_face's_outermost_heavy_atom_ang": 1.6, "binding_energy_eV": {"r²SCAN": 449.53, "HSE06": 449.56, "PBEsol": 449.48}, "shifts": [{"from": "the substrate's own line", "eV": {"r²SCAN": -0.85, "HSE06": -0.94, "PBEsol": -0.72}, "initial-state_part_in_r²SCAN_eV": -0.76, "final-state_part_in_r²SCAN_eV": -0.09}, {"from": "free InEt3's In bonded to 3 C", "eV": {"r²SCAN": -0.6, "HSE06": -0.58, "PBEsol": -0.65}, "initial-state_part_in_r²SCAN_eV": 0.53, "final-state_part_in_r²SCAN_eV": -1.13}], "in_r²SCAN": {"bader_charge_without_and_with_the_hole_e": [1.26, 1.59], "species'_gain_of_bader_electrons_with_the_hole": 0.2, "correction_for_the_hole's_images_already_included_eV": 3.07}}, {"line": "C 1s", "atom": "C2", "which_is": "C in InEt3, bonded to 2 H, C and In, and to Zn of the surface", "atoms_like_it_with_itself": 1, "bond_lengths_ang": {"H": [1.1, 1.1], "C": [1.52], "In": [2.31], "surface Zn": [2.28]}, "height_over_the_clean_face's_outermost_heavy_atom_ang": 0.6, "binding_energy_eV": {"r²SCAN": 289.63, "HSE06": 289.7, "PBEsol": 289.69}, "shifts": [{"from": "free InEt3's C bonded to 2 H, C and In", "eV": {"r²SCAN": 0.36, "HSE06": 0.39, "PBEsol": 0.28}, "initial-state_part_in_r²SCAN_eV": 1.6, "final-state_part_in_r²SCAN_eV": -1.24}], "in_r²SCAN": {"bader_charge_without_and_with_the_hole_e": [-0.36, -1.2], "species'_gain_of_bader_electrons_with_the_hole": 0.21, "correction_for_the_hole's_images_already_included_eV": 2.95}}, {"line": "C 1s", "atom": "C3", "which_is": "C in InEt3, bonded to 2 H, C and In", "atoms_like_it_with_itself": 2, "bond_lengths_ang": {"H": [1.09, 1.09], "C": [1.53], "In": [2.18]}, "height_over_the_clean_face's_outermost_heavy_atom_ang": 2.9, "binding_energy_eV": {"r²SCAN": 289.16, "HSE06": 289.22, "PBEsol": 289.26}, "shifts": [{"from": "free InEt3's C bonded to 2 H, C and In", "eV": {"r²SCAN": -0.11, "HSE06": -0.09, "PBEsol": -0.15}, "initial-state_part_in_r²SCAN_eV": 0.79, "final-state_part_in_r²SCAN_eV": -0.9}], "in_r²SCAN": {"bader_charge_without_and_with_the_hole_e": [-0.27, -1.12], "species'_gain_of_bader_electrons_with_the_hole": 0.15, "correction_for_the_hole's_images_already_included_eV": 3.25}}, {"line": "C 1s", "atom": "C4", "which_is": "C in InEt3, bonded to 3 H and C", "atoms_like_it_with_itself": 1, "bond_lengths_ang": {"H": [1.09, 1.09, 1.1], "C": [1.53]}, "height_over_the_clean_face's_outermost_heavy_atom_ang": 2.1, "binding_energy_eV": {"r²SCAN": 290.04, "HSE06": 290.07, "PBEsol": 290.02}, "shifts": [{"from": "free InEt3's C bonded to 3 H and C", "eV": {"r²SCAN": -0.21, "HSE06": -0.2, "PBEsol": -0.27}, "initial-state_part_in_r²SCAN_eV": 0.8, "final-state_part_in_r²SCAN_eV": -1.01}], "in_r²SCAN": {"bader_charge_without_and_with_the_hole_e": [0.05, -1.08], "species'_gain_of_bader_electrons_with_the_hole": 0.11, "correction_for_the_hole's_images_already_included_eV": 3.17}}, {"line": "C 1s", "atom": "C5", "which_is": "C in InEt3, bonded to 3 H and C", "atoms_like_it_with_itself": 2, "bond_lengths_ang": {"H": [1.1, 1.1, 1.1], "C": [1.53]}, "height_over_the_clean_face's_outermost_heavy_atom_ang": 0.2, "binding_energy_eV": {"r²SCAN": 290.15, "HSE06": 290.2, "PBEsol": 290.08}, "shifts": [{"from": "free InEt3's C bonded to 3 H and C", "eV": {"r²SCAN": -0.1, "HSE06": -0.06, "PBEsol": -0.2}, "initial-state_part_in_r²SCAN_eV": 1.21, "final-state_part_in_r²SCAN_eV": -1.31}], "in_r²SCAN": {"bader_charge_without_and_with_the_hole_e": [0.04, -1.12], "species'_gain_of_bader_electrons_with_the_hole": 0.1, "correction_for_the_hole's_images_already_included_eV": 2.92}}, {"line": "Zn 2p3/2", "atom": "Zn6", "which_is": "surface Zn bonded to 3 O, and to C of the species", "atoms_like_it_with_itself": 1, "bond_lengths_ang": {"O": [1.9, 1.97, 2.04], "species C": [2.28]}, "height_over_the_clean_face's_outermost_heavy_atom_ang": -1.6, "binding_energy_eV": {"r²SCAN": 1027.29, "HSE06": 1027.44, "PBEsol": 1027.15}, "shifts": [{"from": "the substrate's own line", "eV": {"r²SCAN": 0.14, "HSE06": 0.15, "PBEsol": 0.15}, "initial-state_part_in_r²SCAN_eV": 0.27, "final-state_part_in_r²SCAN_eV": -0.13}], "in_r²SCAN": {"bader_charge_without_and_with_the_hole_e": [1.24, 1.75], "correction_for_the_hole's_images_already_included_eV": 2.76}}, {"line": "O 1s", "atom": "O7", "which_is": "surface O bonded to 2 Ga, and to In of the species", "atoms_like_it_with_itself": 1, "bond_lengths_ang": {"Ga": [1.85, 1.88], "species In": [2.25]}, "height_over_the_clean_face's_outermost_heavy_atom_ang": -0.4, "binding_energy_eV": {"r²SCAN": 536.46, "HSE06": 536.46, "PBEsol": 536.54}, "shifts": [{"from": "the substrate's own line", "eV": {"r²SCAN": 0.42, "HSE06": 0.41, "PBEsol": 0.46}, "initial-state_part_in_r²SCAN_eV": 0.27, "final-state_part_in_r²SCAN_eV": 0.15}], "in_r²SCAN": {"bader_charge_without_and_with_the_hole_e": [-1.25, -0.77], "correction_for_the_hole's_images_already_included_eV": 2.82}}], "agreement_of_the_functionals": {"shifts_whose_sign_they_agree_on": 6, "shifts_whose_sign_they_disagree_on": 0, "other_shifts_within_0.1_eV_of_zero_in_one_or_more": 2, "their_mean_span": "0.09 eV, or 26% of the shifts' mean size"}, "clean_face's_top_atoms'_binding_energies_in_r²SCAN_eV": ["Zn bonded to 3 O, 3.0 Å deep: 1027.48", "Zn bonded to 3 O, 1.9 Å deep: 1028.13", "O bonded to Ga and In, 0.0 Å deep: 535.19", "In bonded to 4 O, 1.1 Å deep: 450.23", "O bonded to 2 Ga and Zn, 3.1 Å deep: 536.43", "O bonded to Zn and 2 Ga, 0.9 Å deep: 537.14", "O bonded to Ga, Zn and In, 2.0 Å deep: 536.06", "O bonded to Ga, Zn and In, 2.1 Å deep: 536.50", "O bonded to 3 Ga, 2.8 Å deep: 535.98", "O bonded to 3 Ga, 1.5 Å deep: 537.15", "O bonded to 2 Ga, 0.4 Å deep: 535.70"], "structure": {"about": "In Å, with z along the outward normal. The atoms with lines are numbered, and the rest of the species and the slab's nearest atoms follow.", "cell_ang": [[10.829, 0.0, 0.0], [0.318, 10.751, 0.0], [0.0, 0.0, 25.0]], "atoms": ["In1 0.00 0.00 0.00", "C2 1.56 1.38 -1.01", "C3 0.80 -1.58 1.27", "C4 1.23 -2.81 0.47", "C5 -2.50 1.20 -1.46", "Zn6 1.78 1.97 -3.20", "O7 -0.22 -1.03 -1.98", "C -1.95 1.01 -0.05", "H -3.49 1.68 -1.46", "H -2.65 0.23 -1.96", "H -1.86 1.85 -2.07", "H -2.64 0.43 0.56", "H -1.84 1.98 0.44", "H 2.07 -2.59 -0.19", "H 1.57 -3.63 1.12", "H 0.42 -3.21 -0.14", "H 1.64 -1.18 1.84", "H 0.03 -1.84 1.99", "C 2.72 1.99 -0.23", "H 2.36 2.49 0.67", "H 3.41 1.21 0.10", "H 3.29 2.74 -0.78", "H 1.84 0.57 -1.70", "H 0.81 2.10 -1.37", "Ga 0.97 -2.13 -2.89", "Ga -0.60 0.02 -3.49", "O 2.10 3.81 -3.57", "O -0.07 1.72 -3.83", "O 3.07 0.69 -4.11", "O 2.81 -2.05 -2.50", "O 0.69 -1.11 -4.39", "O 5.72 -0.19 -3.29", "Zn -3.74 -0.42 -4.62", "O -1.85 -0.54 -4.73", "Zn 4.01 -0.85 -3.20", "Ga 3.13 -3.87 -2.78", "O 1.54 6.78 -3.10", "O 3.71 -5.04 -1.58", "Ga 2.57 0.37 -5.88", "In 3.34 3.86 -5.32", "Zn 5.09 1.49 -3.94", "O 2.67 2.14 -6.44", "Ga 0.97 5.22 -3.93", "O 4.90 3.34 -3.93", "In -0.88 3.03 -5.30"]}, "run_times": ["the ground state of a slab in VASP, in PBEsol and then r²SCAN and then HSE06, with its answer to a field (115 atoms): 2,518 s on 16 vCPUs (AMD EPYC).", "a core hole of a slab in VASP, in PBEsol and then r²SCAN and then HSE06, 7 runs (115 atoms): 887 to 1,356 s each on 16 vCPUs (AMD EPYC, Intel Xeon)."]}